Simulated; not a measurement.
{"property": "migration barrier, by several methods", "host": "ZnTe", "host_structure": "zinc-blende", "defect": "interstitial W", "charge": 0, "unpaired_electrons": 4, "definition": "The highest point of the lowest path that was found on which the guest can travel without end in at least one direction, counted from the defect's lowest form (a form is a relaxed local minimum), at a fixed charge and spin. As for diffusion in equilibrium, the path needn't pass through that form, though a guest that starts there has to get out of it first. The guest may take a host atom's site while that atom stays beside it (within 3.3 Å for the lowest form, unless the path has a lower one, and about 4.7 Å on the way, or 0.3 Å more in the larger cell). It leaves out the energy to form the defect, and any trapping at others. That path is r²SCAN's, for travel in all three dimensions. A rough first look in r²SCAN tried the charges +4, +3, +2, +1 and 0. This one was taken as the lowest of those over part of the gap. It needn't be the stable one at a given Fermi level.", "in_every_method": "The structures are r²SCAN's, in fixed supercells on the host's r²SCAN lattice, and the other methods' values are at those. A method shares the doubts of those that it builds on. There is no zero-point, thermal or spin–orbit term, and the two functionals have no added dispersion term. The number of unpaired electrons is held.", "check_against_measurements": "Only the two functionals were set against measurements of anything like this defect. The search can miss a lower form or path, which no later method would mend, and a measured barrier can include trapping or be along a harder direction.", "methods": [{"method": "r²SCAN", "program": "dft", "how": "Plane-wave PAW DFT, on the host's r²SCAN lattice, with the supercell fixed and all atoms free. Forms were relaxed from many starts and joined by climbing-image elastic bands, in r²SCAN at 420 eV, in 64 sites with 2×2×2 k-points. The search then went on from its low forms and hops in 128 sites with one mean-value k-point. In all it took 291 relaxations and 170 bands in r²SCAN. r²SCAN's barrier is from single points on the deciding structures, at 520 eV with 2×2×2 k-points. Those runs were made earlier, and aren't among the times below.", "known_error": "It missed 10 loosely measured barriers of interstitials, most in nitrides, by 0.43 eV on average (at worst 1.15 too low).", "doubts": ["Some of these results are doubtful; see the notes after them."], "barrier_eV": 0.79, "notes_on_the_results": {"doubts": ["The search reached its limit of time before it had tried every likely hop, so a lower path is likelier than usual."]}}, {"method": "HSE06", "program": "dft", "how": "r²SCAN's value, plus the change from r²SCAN to HSE06 in self-consistent single points, in 64 sites at 520 eV with 2×2×2 k-points.", "known_error": "With its own structures it did about as well as r²SCAN on those.", "barrier_eV": 0.81}, {"method": "RPA+ on r²SCAN's orbitals", "program": "dft", "how": "r²SCAN's value, plus the change from r²SCAN to exact exchange with random-phase correlation and a local short-range correction, evaluated once on r²SCAN's orbitals. That is for the whole cell of 64 sites at 500 eV, without the cores' correlation, at the one k-point (½, ½, 0).", "known_error": "It wasn't checked on this sort of defect, and was no nearer than r²SCAN to other guests' measured barriers. Another k-point moved its change by up to 0.24 eV in a test with a small gap, and by 0.03 or less in four others.", "barrier_eV": 0.75, "each_run_with_its_scf": ["73.7 minutes on 60 vCPUs, with 40 GiB", "62.4 minutes on 60 vCPUs, with 40 GiB"]}, {"method": "RPA+ on HSE06's orbitals", "program": "dft", "how": "HSE06's value, plus the change from HSE06 to exact exchange with random-phase correlation and a local short-range correction, evaluated once on HSE06's orbitals. That is for the whole cell of 64 sites at 500 eV, without the cores' correlation, at the one k-point (½, ½, 0).", "known_error": "It wasn't checked on this sort of defect, and was no nearer than r²SCAN to other guests' measured barriers. Other k-points moved its change by up to 0.05 eV in five hops in Si and Ge.", "barrier_eV": 0.77, "each_run_with_its_scf": ["121.8 minutes on 60 vCPUs, with 58 GiB", "100.9 minutes on 60 vCPUs, with 58 GiB"]}, {"method": "CCSD(T) embedded in RPA+", "program": "dft", "how": "The value in RPA+ on HSE06's orbitals, plus the change when coupled cluster with singles, doubles and perturbative triples replaces it for a region around the defect, in the same cell and at the same k-point. It keeps about 8 to 11 virtual natural orbitals for each occupied one, with an MP2 correction for more. The rest of the crystal stays in RPA+.", "known_error": "It wasn't checked on this sort of defect, and was no nearer than r²SCAN to other guests' measured barriers. A larger region or more virtual orbitals moved it by up to 0.03 eV in five simple closed-shell hops.", "why_null": "It wasn't run, since a region of whole shells, with all the nearest neighbours of the atoms that change, would have over about 33 occupied orbitals, the limit that was set for these machines' memory.", "barrier_eV": null}], "structures": {"about": "r²SCAN's places in the smaller cell, in Å, of the atoms near the change, at the minimum and then at the saddle, where like atoms are paired by nearness. The saddle needn't lie beside the minimum, so the arrows needn't show a single hop, and an atom's periodic image may be nearer to the guest than the place that is shown.", "unit_cell_ang": [[6.114, 0.0, 0.0], [0.0, 6.114, 0.0], [0.0, 0.0, 6.114]], "supercell_ang": [[0.0, 0.0, 12.228], [12.228, 0.0, 0.0], [0.0, 12.228, 0.0]], "atoms": ["W 0.00 0.00 0.00 → -0.88 -1.09 1.09", "Zn -1.46 1.47 -1.49 → 0.55 0.29 -0.30", "Te 1.85 1.43 -1.43 → 2.02 1.69 -1.70", "Te -1.42 1.43 1.85 → -1.46 1.49 1.79", "Te -1.41 -1.85 -1.43 → -1.46 -1.79 -1.50", "Zn 0.34 2.96 -2.96 → 0.14 3.02 -3.02", "Zn -2.95 -0.34 -2.95 → -2.93 -0.14 -2.93", "Zn -2.94 2.95 0.32 → -2.93 2.92 0.14", "Te 1.62 -1.61 1.61 → 1.75 -1.74 1.74", "Te -1.35 1.36 -4.42 → -1.36 1.38 -4.43", "Te -1.35 4.42 -1.36 → -1.36 4.43 -1.38", "Te -4.41 1.35 -1.36 → -4.43 1.37 -1.37", "Zn -2.91 -3.29 0.17 → -2.89 -3.22 0.19", "Zn -2.91 -0.17 3.28 → -2.89 -0.20 3.22", "Zn 0.19 -3.17 3.17 → 0.12 -3.21 3.20"]}, "run_times": ["r²SCAN single point, in the DFT code, 2 runs (65 atoms): 178 to 179 s each on 16 vCPUs (Intel Xeon).", "HSE06 single point, in the DFT code, 2 runs (65 atoms): 1,719 to 1,724 s each on 16 vCPUs (Intel Xeon).", "RPA+ single point on r²SCAN's orbitals, in the DFT code, 2 runs (65 atoms): 3,745 to 4,423 s each on 60 vCPUs (Intel Xeon).", "RPA+ single point on HSE06's orbitals, in the DFT code, 2 runs (65 atoms): 6,054 to 7,309 s each on 60 vCPUs (Intel Xeon)."]}